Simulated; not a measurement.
{"formula": "Li3Ce2PuS6", "space_group": "C2/m", "property": "magnetic ground state among collinear orders", "method": {"name": "r²SCAN", "program": "dft", "known_error": "On compounds of Ce, Yb and the actinides in our tests, it told rightly whether a magnet has a net moment or is an antiferromagnet in 29 of 41, and gave moments to 30 of 43 that have no magnetic order."}, "notes": ["The moments are spins alone, and a site's is that within a sphere whose radius is about 0.4 of its atom's shortest bond.", "A label such as S1 counts that element's sites, in the structure's order.", "The values with spin–orbit coupling rest on a further run, with no atom moved and the spins started along c. All the others leave it out. A small change in Ce's spin doesn't show that the coupling matters little.", "r²SCAN leaves the 4f electron of trivalent Ce at the Fermi level, which can make an insulator a metal. A partly filled 4f shell has several states in r²SCAN, and a calculation can end in one that is up to 0.1 eV per atom above the lowest.", "A partly filled 5f shell has several states in r²SCAN, and a calculation can end in one that is up to 0.1 eV per atom above the lowest, with another gap and another ranking of the magnetic orders.", "The moments on plutonium are the spins alone, without the orbital moment, which opposes the spin and is usually as large or larger. The real moments on plutonium, and their order, may be quite different, or they may vanish. With five 5f electrons plutonium's real moment is about 1 μB at most, and with six it is zero, so a larger spin here doesn't mean a larger real moment.", "r²SCAN puts the filled 5f levels of plutonium too high and the empty ones too low, so the real gap may be much wider than r²SCAN's.", "The moment on Ce is the spin alone, without the orbital moment, which opposes the spin and is usually larger."], "caution": "Some of these results are doubtful; see the notes after them.", "structure": {"cell": {"a": 7.042, "b": 12.265, "c": 6.611, "beta": 110.69}, "sites": [["Li", "2a", 0, 0, 0], ["Li", "4g", 0, 0.3417, 0], ["Ce", "4h", 0, 0.1673, 0.5], ["Pu", "2d", 0, 0.5, 0.5], ["S", "4i", 0.2553, 0, 0.7538], ["S", "8j", 0.2522, 0.1641, 0.2455]], "relaxed_in": "r²SCAN", "starting_structure": "a calculated one from the Alexandria database"}, "values": {"magnetic_order": "ferromagnetic", "kind_of_order_is_decided_in_this_method": false, "net_moment_μB_per_formula_unit": 7.0, "magnetisation_T": 0.31, "site_moments_μB": {"Ce": 1.0, "Pu": 4.71, "S1": -0.03, "S2": -0.04}, "with_spin_orbit": {"sizes_of_spin_moments_μB": {"Ce": 0.99, "Pu": 4.52}, "net_spin_moment_μB_per_formula_unit": 6.83}, "without_it_on_the_same_k_points": {"sizes_of_spin_moments_μB": {"Ce": 1.0, "Pu": 4.71}, "net_spin_moment_μB_per_formula_unit": 7.0}, "list_of_orders": [{"order": "spins opposed in none of the Pu–Pu pairs at 6.61 Å, all at 7.04 Å, half at 7.07 Å, half of the Ce–Ce pairs at 4.06 Å and 1/3 of the Ce–Pu pairs at 4.08 Å", "energy_meV_per_magnetic_atom": -41}, {"order": "spins opposed in none of the Pu–Pu pairs at 6.61 Å, all at 7.04 Å, half at 7.07 Å, half of the Ce–Ce pairs at 4.06 Å and 2/3 of the Ce–Pu pairs at 4.08 Å", "energy_meV_per_magnetic_atom": -39}, {"order": "parallel spins", "energy_meV_per_magnetic_atom": 0}, {"order": "spins opposed in all of the Pu–Pu pairs at 6.61 Å, none at 7.04 Å, all at 7.07 Å, all of the Ce–Ce pairs at 4.06 Å and 1/3 of the Ce–Pu pairs at 4.08 Å", "energy_meV_per_magnetic_atom": 2.9}, {"order": "Ce opposed to Pu (spins opposed in none of the Pu–Pu pairs at 6.61 Å, none at 7.04 Å, none at 7.07 Å, none of the Ce–Ce pairs at 4.06 Å and all of the Ce–Pu pairs at 4.08 Å)", "energy_meV_per_magnetic_atom": 6.1}]}, "ground_state": {"method": "r²SCAN", "program": "dft", "energy_above_hull_meV_per_atom": 30}, "notes_on_the_results": {"notes": ["By their coarse meshes of k-points, the list's energies can be several meV off.", "The magnetic order is undecided, since the states that were compared may fill their orbitals differently. The values are for the one that ends lowest.", "This is the lowest state found from 13 collinear starts. The list's distances and energies, per Ce or Pu atom, are from rougher runs with fewer k-points, on the structure relaxed from parallel spins. With the two compared states relaxed and with the full k-points, the best other state lies 1.8 meV per Ce or Pu atom higher. The list leaves out further states, from +2.9 up.", "The rougher runs and the final ones disagree by far more than their k-points explain, so they probably reached different fillings of the orbitals. So the differences from parallel spins in the list aren't couplings of the spins, and the order is in doubt."]}}